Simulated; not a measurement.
{"step": "Rh(EtCp)(cod)* → Rh(cyclo[C(CHCH3)CHCHCHCH])(cod)* + H*", "covered_by": "(EtCp)*, 2 in the cell, or 1.3 a nm²", "abbreviations": {"EtCp": "ethylcyclopentadienyl, C7H9", "cod": "1,5-cyclooctadiene, C8H12"}, "face": "Rh(111)", "about": "Part of a network of reactions for the thermal atomic layer deposition of Rh on itself. The slab was cut from the crystal at rev-vdW-DF2's lattice (a = 3.811 Å), and is 6.6 Å thick, with its lowest 50% of atoms held. In rev-vdW-DF2's tests of this slab with Cl, CO and an adatom, a finer k-mesh than the energies' moved an energy of adsorption by up to 0.01 eV (0.6%), a wider cell (where the site was the same) by 0.04 eV (2.1%), and more held layers by 0.06 eV (3.0%), where the percentages are of those energies' mean size. The clean slab has no moment in rev-vdW-DF2, but r²SCAN+rVV10 has a magnetic state that is 3 meV an atom lower, which isn't used.", "method": "Plane-wave PAW DFT in our DFT code. rev-vdW-DF2 made the structures and vibrations, from starts that learned potentials proposed, and r²SCAN+rVV10, optB88-vdW and RPBE are single points on those structures. optB88-vdW is close kin to rev-vdW-DF2, so their agreement shows little. RPBE has no dispersion, so it binds large fragments too weakly, to the slab and to each other. A star marks what is adsorbed. Energies are electronic, with no zero-point energy unless they say so. PET-MAD ran with D3 dispersion. The slab is Rh100, with its lowest 50 atoms held, in a cell of 1.57 nm² by 27.5 Å, with a dipole correction. Its k-mesh is 2×2 shifted for structures and 3×3 for energies, which are extrapolated from a Gaussian smearing of 0.2 eV. Each energy had a search for lower electronic states. rev-vdW-DF2's also tested for a magnet, and the other methods have spin only where it found one. In a bond or a structure the slab's atoms are marked (s) and the layer's (l), and z is from the slab's highest atom under the layer alone. Atoms count as bonded within 1.22 times the sum of their covalent radii plus 0.1 Å, and hollows of different stacking aren't told apart. Wavenumbers are with the slab held still, so by the reduced mass the stretch of a bond to one of its atoms is too low, by up to about half where that atom is much the lighter. The layer is held still too, so the stretch of a heavy atom's bond to one of its light atoms can be several times too low. The layer's copies are spectators, and whatever the equation names is added to them. Every structure has that same count, which stay whole on the slab but are arranged anew, and its energy is taken against the layer alone, as its own search arranged it, which needn't be the lowest way. What is added can squeeze the spectators into the rest of a small cell, which can cost more than on a wide face at this coverage. Only a metal atom that is added, bare or in a complex, may bond to spectators, and not if one of its ligands is their like. Any other bond to one counts as another species, and so as another step. Whether such a layer would form, or last at a process's temperature, isn't tested here. Each reactant and product is at its lowest found, in a cell of its own with the whole layer. But Rh(EtCp)(cod)* was sought by landing the free molecule, so a lower form may lie behind a barrier. A path may pass through such a form, and the values still count from the given one.", "the_layer_alone_in_rev-vdW-DF2": {"copies_by_their_bonds": {"C to 1 Rh (×5)": 2}}, "search": "The learned potential PET-MAD began 18 scans and 40 guesses with the bonds half made, tried tops in 64 further arrangements of the spectators, and refined the lowest. DFT tried 3 of its lowest paths, and a lower one may exist. Moves between sites, of the spectators too, are taken to be faster than the step.", "known_errors": ["Against 15 barriers of small molecules on Ru, Rh, Ir and NiAl, derived from measurements (three are those of functionals that match molecular beams, one of them RPBE), the mean absolute error was 0.41 eV (46% of the mean size) in rev-vdW-DF2, 0.50 (55%) in r²SCAN+rVV10, 0.35 (39%) in optB88-vdW and 0.16 (18%) in RPBE. On average rev-vdW-DF2 put the 7 from the gas 0.56 eV (77%) too low, the 5 splittings on the surface 0.29 eV (31%) too low and the 3 recombinations 0.28 eV (22%) too high. In rev-vdW-DF2, 29 differences between them of over 0.2 eV (0.87 on average) were 58% off, and 86% had the right sign. So rev-vdW-DF2 missed our pass mark (0.2 eV and 25%, with differences under 50% off and 85% right in sign). RPBE met it. Trends between faces are barely tested. No measured case had a halogen, a precursor or a large ligand, or was on Mo or a silicide.", "In all 26 whole reactions that were checked against tabulated enthalpies (of metal halides, carbonyls and RuO₄), all four methods put the way from the gaseous precursor to the film too far uphill, by a mean 1.6 to 1.9 eV a molecule (47% to 57% of the mean size). Their spread doesn't show this error, and how it's shared among the steps is unknown.", "That check is of clean faces. Among spectators only two values were checked, water's binding among O on Ru and CO's barrier to burning among O on Rh (with 0.44 of a layer, against the measured 0.5), and the mean absolute error was 0.18 eV (20% of the mean size) in rev-vdW-DF2, 0.33 (37%) in r²SCAN+rVV10, 0.18 (21%) in optB88-vdW and 0.27 (30%) in RPBE. These are too few for a pass.", "A lower arrangement may exist. A fragment that is no step's reactant has seldom had such a start.", "Of 161 random states and tops on covered faces, a search twice as long from another seed found one lower by over 0.1 eV for 29 (18%), by 1.12 eV at most, and only a higher one for 25. It found one for 1 of the 2 that had none.", "In 14 random cases with no spin in the narrower cells, VASP's r²SCAN+rVV10 gave the saddles' heights over their two ends within 0.008 eV of this program's on average (1.0% of their mean size), and 0.04 eV at worst."], "outcome": "The top is a saddle that was converged on DFT's forces, with a negative curvature along its mode. DFT relaxations from its two sides gave the structures before and after it. Those could stop at 0.05 eV/Å, so either may be a shelf and no true minimum.", "top_above_the_reactants_eV": {"covered": {"rev-vdW-DF2": 0.41, "r²SCAN+rVV10": 0.29, "RPBE": 1.23}, "clean": {"rev-vdW-DF2": 0.33, "r²SCAN+rVV10": 0.25, "optB88-vdW": 0.48, "RPBE": 0.69}}, "top_above_the_free_molecule_eV": {"covered": {"rev-vdW-DF2": -0.87, "r²SCAN+rVV10": -1.3, "optB88-vdW": -0.89, "RPBE": 1.74, "range": "3.04 eV, 253% of their mean size (0.43 eV without RPBE)", "signs": "differ, but only by RPBE's"}, "clean": {"rev-vdW-DF2": -1.23, "r²SCAN+rVV10": -1.71, "optB88-vdW": -1.15, "RPBE": 1.07}}, "rise_of_the_top_from_the_clean_face_eV": {"rev-vdW-DF2": 0.36, "r²SCAN+rVV10": 0.41, "optB88-vdW": 0.26, "RPBE": 0.68, "range": "0.42 eV, 98% of their mean size (0.15 eV without RPBE)", "signs": "agree"}, "rates": {"about": "By transition-state theory, at kT/h over the highest in free energy of the top and the two sides, with no tunnelling, diffusion or count of equivalent paths. Where two fragments meet, a constant is per site, and is to be multiplied by both coverages. The adsorbate's atoms vibrate harmonically on a rigid slab, with imaginary modes and those under 50 cm⁻¹ raised to that, which understates the entropy of what is loosely bound. They leave out the layer's own vibrations and the entropy of its arrangements. The products apart have no energy here, so no rise to them is counted.", "°C": [200, 300, 400], "forward": {"rev-vdW-DF2_zero_point_change_to_the_top_eV": -0.18, "rev-vdW-DF2_prefactor_over_the_top_at_300_°C_per_s": "3.9e+12", "log10_rate_constant_per_s": {"rev-vdW-DF2": [10.0, 10.5, 10.9], "r²SCAN+rVV10": [11.3, 11.6, 11.9], "optB88-vdW": [8.0, 8.9, 9.5], "RPBE": [1.3, 3.3, 4.8], "range": [10.0, 8.3, 7.1], "range_without_RPBE": [3.3, 2.7, 2.4]}}, "from_the_gas": {"about": "Of an ideal gas that is trapped at every collision, and then either leaves or takes this step, on 15 sites a nm². It assumes a free way to where the path begins, which may be a ready hole in the layer, so the real chance may be orders of magnitude lower.", "collisions_per_site_and_s_at_10_Pa": [4600.0, 4200.0, 3900.0], "log10_chance_per_collision_if_the_way_in_is_free": {"rev-vdW-DF2": [0.0, 0.0, 0.0], "r²SCAN+rVV10": [0.0, 0.0, 0.0], "optB88-vdW": [0.0, 0.0, 0.0], "RPBE": [-22.3, -19.2, -17.0], "range": [22.3, 19.2, 17.0], "range_without_RPBE": [0.0, 0.0, 0.0]}}}, "in_rev-vdW-DF2": {"apart": {"Rh(EtCp)(cod)*": "C to 1 Rh (×2)"}, "along_the_path": {"before": {"eV_against_the_top_on_the_structures_mesh": -0.4, "parting_C6–H8_Å": 1.13, "bonded": "C to 1 Rh (×3)"}, "top": {"eV_against_the_top_on_the_structures_mesh": 0.0, "parting_C6–H8_Å": 1.43, "bonded": "C to 1 Rh (×5); H to 1 Rh"}, "after": {"eV_against_the_top_on_the_structures_mesh": -0.76, "parting_C6–H8_Å": 2.47, "bonded": "C to 1 Rh (×5); H to 3 Rh"}}, "at_the_top": {"bonds_to_the_slab_Å": {"C6–Rh(s)": [2.32], "H8–Rh(s)": [1.64], "C10–Rh(s)": [2.26], "C12–Rh(s)": [2.28], "C14–Rh(s)": [2.23], "C16–Rh(s)": [2.33]}, "own_bonds_Å": {"C2–C6": 1.52, "Rh1–C9": 2.33, "C6–C9": 1.48, "Rh1–C10": 2.33, "C9–C10": 1.46, "Rh1–C12": 2.38, "C10–C12": 1.48, "Rh1–C14": 2.38, "C12–C14": 1.46, "Rh1–C16": 2.27, "C9–C16": 1.47, "C14–C16": 1.48, "Rh1–C18": 2.14, "Rh1–C20": 2.12, "C18–C20": 1.42, "C20–C22": 1.51, "C22–C25": 1.54, "Rh1–C28": 2.12, "C25–C28": 1.52, "Rh1–C30": 2.11, "C28–C30": 1.42, "C30–C32": 1.51, "C18–C35": 1.52, "C32–C35": 1.54}, "bader_charge_e": -0.0, "bader_charges_e": {"Rh1": 0.47, "C2": 0.03, "C6": -0.04, "C9": -0.08, "C10": -0.17, "C12": -0.13, "C14": -0.12, "C16": -0.18, "C18": -0.08, "C20": -0.08, "C22": 0.06, "C25": 0.05, "C28": -0.09, "C30": -0.07, "C32": 0.06, "C35": 0.05}, "work_function_eV": {"the_layer_alone": 4.13, "with_it": 3.4}, "wavenumbers_cm-1": "797i 34 36 48 67 70 78 83 133 148 168 170 182 205 236 251 256 271 287 304 330 371 380 405 420 441 467 475 492 498 555 564 603 672 678 713 727 730 750 763 783 806 817 836 851 853 854 875 933 937 943 951 958 959 979 990 1003 1020 1030 1058 1070 1113 1138 1139 1157 1167 1183 1196 1212 1221 1242 1263 1279 1281 1285 1312 1314 1318 1347 1348 1349 1372 1414 1417 1422 1426 1439 1442 1449 1466 1875 2888 2892 2899 2914 2944 2950 2952 2953 2963 2978 2985 2992 2994 2995 3014 3020 3092 3103 3110 3119", "to_the_nearest_spectators_Å": ["H13–H(l) 2.17", "H17–H(l) 2.37"], "structure_Å": "Rh1 0.00 0.00 4.00; C2 -2.34 2.66 2.92; H3 -2.00 2.55 3.96; H4 -3.33 3.14 2.91; H5 -1.65 3.35 2.40; C6 -2.39 1.31 2.23; H7 -3.05 0.61 2.77; H8 -3.48 1.43 1.32; C9 -1.09 0.62 2.04; C10 0.25 1.22 2.03; H11 0.47 2.25 2.29; C12 1.26 0.14 1.99; H13 2.29 0.29 2.30; C14 0.56 -1.14 1.98; H15 0.97 -2.09 2.31; C16 -0.89 -0.83 2.09; H17 -1.67 -1.56 2.30; C18 0.32 1.46 5.53; H19 0.32 2.44 5.04; C20 1.48 0.67 5.37; H21 2.31 1.11 4.79; C22 1.90 -0.45 6.29; H23 2.70 -1.02 5.79; H24 2.35 -0.05 7.22; C25 0.74 -1.42 6.62; H26 1.14 -2.42 6.83; H27 0.22 -1.10 7.54; C28 -0.27 -1.51 5.48; H29 -0.30 -2.48 4.96; C30 -1.43 -0.70 5.39; H31 -2.29 -1.12 4.84; C32 -1.81 0.38 6.39; H33 -2.63 0.97 5.94; H34 -2.22 -0.07 7.31; C35 -0.64 1.32 6.71; H36 -0.08 0.97 7.59; H37 -1.03 2.32 6.98; Rh(s) -2.62 1.47 -0.07; Rh(s) 0.09 1.51 -0.20; Rh(s) 1.40 -0.86 -0.06; Rh(s) -1.29 -0.90 -0.20; H(l) 3.96 -1.10 2.24; H(l) -2.73 -3.68 2.16"}}, "notes": ["In RPBE the reactant lies above the free molecule at this structure, so barriers and rates from that state mean little there."], "doubts": ["The barrier to getting through the layer from the gas has no estimate here, and may be what limits this step."], "run_times": ["a search for a fragment's layers with the learned potential PET-MAD (196 atoms): 5,414 s on 16 vCPUs (AMD EPYC).", "anneals by molecular dynamics, and relaxations with a learned potential, and not DFT (132 atoms): 115 s on one shared H100.", "relaxations with a learned potential, and not DFT (132 atoms): 2 s on one shared H100.", "rev-vdW-DF2 relaxation of a slab in our DFT code, 4 runs (132 atoms): 278 to 805 s each on 16 vCPUs (AMD EPYC).", "rev-vdW-DF2 single point on a slab in our DFT code, with a search for lower electronic states, 3 runs (132 to 169 atoms): 97 to 2,365 s each on 16 vCPUs (AMD EPYC, Intel Xeon).", "a search for a fragment's poses with the learned potential PET-MAD (137 atoms): 1,999 s on 16 vCPUs (Intel Xeon).", "a search for a step's saddles with the learned potential PET-MAD, 2 runs (137 to 169 atoms): 1,419 to 2,893 s each on 16 vCPUs (Intel Xeon).", "a search for a fragment's poses among spectators with the learned potential PET-MAD (169 atoms): 812 s on 16 vCPUs (Intel Xeon).", "rev-vdW-DF2 search for a saddle and its ends in our DFT code, with the learned potential PET-MAD choosing the steps (169 atoms): 2,600 s on 16 vCPUs (Intel Xeon).", "r²SCAN+rVV10 single point on a slab in our DFT code, with a search for lower electronic states, 2 runs (132 to 169 atoms): 724 to 745 s each on 16 vCPUs (AMD EPYC, Intel Xeon).", "optB88-vdW single point on a slab in our DFT code, with a search for lower electronic states, 2 runs (132 to 169 atoms): 244 to 321 s each on 16 vCPUs (AMD EPYC, Intel Xeon).", "RPBE single point on a slab in our DFT code, with a search for lower electronic states, 2 runs (132 to 169 atoms): 162 to 236 s each on 16 vCPUs (AMD EPYC, Intel Xeon).", "rev-vdW-DF2 force constants of an adsorbate by finite differences in our DFT code, 7 runs (169 atoms): 1,224 to 4,664 s each on 16 vCPUs (AMD EPYC, Intel Xeon)."]}